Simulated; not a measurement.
{"formula": "Sr4SBr6", "space_group": "P4_2/nmc", "property": "relaxed structure and formation energy", "method": {"name": "r²SCAN+rVV10", "program": "dft"}, "notes": ["A learned potential took the relaxation's first steps, and DFT finished it. No distortion of lower symmetry was looked for, except any that an order of spins or orbitals brings, so the crystal may be unstable against one.", "The hull is built from a list of measured and predicted phases of these elements, in the same method. Most of those were relaxed by a learned potential and then loosely by DFT, which in a few left the potential's cell as it was.", "A label such as Br1 counts that element's sites, in the structure's order.", "Our list of phases has no other structure of this formula, so none was compared.", "The gap of a halide in r²SCAN+rVV10 is typically 25 to 35% too narrow, by our tests."], "structure": {"origin_choice": 2, "cell": {"a": 10.076, "c": 7.298}, "sites": [["Sr", "8g", 0.25, 0.0023, 0.0694], ["S", "2a", 0.75, 0.25, 0.75], ["Br", "4d", 0.25, 0.25, 0.3302], ["Br", "8f", 0.5414, 0.4586, 0.25]], "relaxed_in": "r²SCAN+rVV10", "before_relaxation": {"source": "a calculated one from the Alexandria database", "space_group": "P4_2/nmc", "origin_choice": 2, "cell": {"a": 10.228, "c": 7.396}, "sites": [["Sr", "8g", 0.25, 0.0019, 0.0708], ["S", "2a", 0.75, 0.25, 0.75], ["Br", "4d", 0.25, 0.25, 0.3303], ["Br", "8f", 0.54, 0.46, 0.25]]}}, "values": {"formation_energy_eV_per_atom": -2.391, "energy_above_hull_meV_per_atom": 45, "cohesive_energy_eV_per_atom": 4.19, "band_gap_eV": 4.36, "gap_is_direct": false, "least_direct_gap_eV": 4.38, "density_g_per_cm3": 3.86, "volume_Å3_per_atom": 33.68, "magnetic_order": "none", "dimensions_of_bonding": 3, "is_polar": false, "nearest_neighbours_Å": {"Sr–S": 2.86, "Sr–Br": 3.05}, "neighbours": {"Sr": "1 S at 2.86 Å and 6 Br at 3.05 to 3.24 Å", "S": "4 Sr at 2.86 Å", "Br1": "4 Sr (2 at 3.05 and 2 at 3.14 Å)", "Br2": "4 Sr (2 at 3.17 and 2 at 3.24 Å)"}, "lowest_mixture_of_other_formulas": [{"formula": "SrBr2", "space_group": "P4/n", "share_of_atoms": 0.818, "formation_energy_eV_per_atom": -2.424, "structure_is_from": "the Materials Project"}, {"formula": "SrS", "space_group": "Fm-3m", "share_of_atoms": 0.182, "formation_energy_eV_per_atom": -2.489, "structure_is_from": "the Materials Project"}], "energy_above_that_mixture_meV_per_atom": 45}, "notes_on_the_results": {"notes": ["Through its 1 S and 6 Br, Sr shares edges with 9 Sr, and corners with 3 Sr.", "The formation energy is relative to fcc Sr (ferromagnetic in r²SCAN+rVV10, unlike the real metal; the moments lower that metal by about 8 meV per Sr atom), orthorhombic S₈ and solid Br₂.", "The relaxed crystal is itself among the listed phases, one from Alexandria.", "No moments survive from a start with parallel spins.", "The band gap is indirect, from M to Γ. The least direct gap lies at Γ."], "on_the_method": {"known_error": "On compounds with a large volume per atom in our tests, it missed measured formation enthalpies by 0.06 eV per atom and volumes by 1.7% on average. Its competing phases and elements may have used any of our builds. Put on one zero, their energies agreed within 0.13 meV per atom in nine of ten, but about one magnetic run in fifty ended in another state."}}, "run_times": {"relaxation_and_ground_state": ["The learned potential PET-MAD, first guess at the structure, which DFT may not use (22 atoms): 14 s on 4 vCPUs (AMD EPYC).", "r²SCAN+rVV10 single point, 2 runs (22 atoms): 11 s (54 k-points) and 14 s (3×3×3 k-mesh, spin-polarised) on 16 vCPUs (Intel Xeon).", "r²SCAN+rVV10 relaxation (22 atoms, 3×3×3 k-mesh, 5 steps): 16 s on 16 vCPUs (Intel Xeon).", "r²SCAN+rVV10 single point with band energies, 2 runs (22 atoms, 16 k-points): 7 s (bands at 13 k-points) and 17 s (bands at 32 k-points) on 16 vCPUs.", "Together these used 18 vCPU-minutes."]}}